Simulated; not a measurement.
{"formula": "NaMnPO4", "space_group": "Pnma", "property": "electronic permittivity and Born charges", "method": {"name": "HSE06 perturbation theory, with the ions held, on the structure from r²SCAN+U (U = 1.7 eV on Mn), in its magnetic order", "program": "dft", "known_error": "In our tests of HSE06 on 15 magnetic insulators, beside four in which it gave no value or didn't finish, the electronic permittivity was typically 6% from the measured one, and no crystal's mean error was much over 10%, except in two compounds of Eu, whose values were 20 and 51% too high."}, "notes": ["The indices and the reflectance, at normal incidence, hold well below the gap and above the vibrations, and the polarisability is by Clausius and Mossotti's relation. A single permittivity is a mean over directions, and the single index and the reflectance follow from the mean electronic permittivity. The principal indices are listed lowest first, and the birefringence is their spread.", "Tensors have x along a and y in the plane of a and b, and a Born tensor is that of the atom at its site's listed position, with a row for each direction of the field. An element's sites are numbered in the structure's order.", "The structure's stability wasn't tested in HSE06.", "The remaining notes are on the crystal's structure and ground state.", "A real form can lie above another if it is made at high pressure or temperature. DFT can also misrank two forms, as r²SCAN puts rutile above anatase, and hcp Co above bcc.", "In our tests on oxides of divalent Mn or Ni, the gap in r²SCAN with a U was mostly too narrow, by up to 1.8 eV.", "r²SCAN+U can choose the wrong magnetic order, or give one to a crystal that really has none."], "caution": "The crystal's structure or ground state is in some doubt; see the notes after the results.", "structure": {"cell": {"a": 9.11, "b": 6.889, "c": 5.097}, "sites": [["Na", "4c", 0.1484, 0.25, 0.4748], ["Mn", "4a", 0, 0, 0], ["P", "4c", 0.3235, 0.25, 0.973], ["O", "4c", 0.1522, 0.25, 0.9582], ["O", "4c", 0.3789, 0.25, 0.2605], ["O", "8d", 0.1214, 0.5679, 0.3317]], "relaxed_in": "r²SCAN+U (U = 1.7 eV on Mn)", "starting_structure": "a measured one from the Crystallography Open Database"}, "values": {"electronic_permittivity": 2.79, "refractive_index": 1.67, "principal_refractive_indices": [1.662, 1.673, 1.678], "birefringence": 0.016, "reflectance_below_the_gap": 0.063, "electronic_polarisability_Å3_per_formula_unit": 7.14, "electronic_permittivity_tensor": [[2.8, 0, 0], [0, 2.76, 0], [0, 0, 2.81]], "born_charges_e": [{"site": "Na", "mean": 1.12, "tensor": [[1.13, 0, -0.01], [0, 1.1, 0], [-0.04, 0, 1.12]]}, {"site": "Mn", "mean": 2.49, "tensor": [[2.43, 0.19, 0.23], [-0.09, 2.52, -0.17], [0.13, 0.19, 2.51]]}, {"site": "P", "mean": 3.51, "tensor": [[3.66, 0, 0.13], [0, 3.25, 0], [-0.17, 0, 3.63]]}, {"site": "O1", "mean": -1.85, "tensor": [[-2.8, 0, -0.06], [0, -1.56, 0], [0.12, 0, -1.2]]}, {"site": "O2", "mean": -1.81, "tensor": [[-1.49, 0, -0.58], [0, -1.46, 0], [-0.54, 0, -2.47]]}, {"site": "O3", "mean": -1.73, "tensor": [[-1.47, -0.35, -0.37], [-0.38, -1.92, -0.58], [-0.41, -0.55, -1.79]]}]}, "measured": ["Measured: refractive index 1.684 (natrophilite, at 589 nm, greatest principal value).", "Measured: refractive index 1.671 (natrophilite, olivine type, at 589 nm, least principal value, natural mineral).", "Measured: refractive index 1.671 (natrophilite, at 589 nm, least principal value)."], "ground_state": {"method": "r²SCAN+U", "program": "dft", "energy_above_hull_meV_per_atom": 9, "magnetic_order": "antiferromagnetic"}, "notes_on_the_results": {"notes": ["The remaining notes are on the crystal's structure and ground state.", "The crystal lies 9 meV per atom above another structure of this formula, one from the Materials Project in space group Pnma too but with its atoms arranged differently."]}, "run_times": {"this_property": ["HSE06 single point (28 atoms, 12 k-points, spin-polarised): 29 s on 16 vCPUs (Intel Xeon).", "HSE06 DFPT permittivity and Born charges with their ground state (28 atoms, 12 k-points, further k-points of its own for the field's response, spin-polarised): 7.0 min on 32 vCPUs (Intel Xeon).", "Together these used 3.9 vCPU-hours."]}}